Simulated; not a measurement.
{"material": "amorphous Zr₆₅La₃₅ oxide", "family": "amorphous high-κ oxides", "design": {"base": "Zr", "second": "La", "second_percent": 35, "third": null, "third_percent": 0, "fourth": null, "fourth_percent": 0, "nitrogen": 0}, "nominal_atomic_percent": {"La": 12.39, "O": 64.6, "Zr": 23.01}, "method": "The learned potential PET-MAD-S 1.6 cooled 6 melts of about 98 atoms (starting temperature 3700 to 4400 K) at 81 to 270 K/ps, with its pressure corrected to DFT's, to 45% of their starting temperature, and then to 300 K in a few ps. r²SCAN+rVV10 then relaxed each glass's atoms and volume at 0 K. Springs kept the hot anions from pairing. So fast a quench leaves more disorder than a real glass has, and the composition may really crystallise or unmix. VASP then calculated the cells in r²SCAN+rVV10 at one k-point, without spin. A cell counts as relaxed if no force is over 0.15 eV/Å. A learned potential proposes how the ions follow a strain or a field, and directions in which it slides are pinned. That can leave one cell's modulus a fifth too high. The moduli are Voigt's averages, an upper bound. Neighbours are counted within 1.32 times the cation's usual distance to its three nearest anions, and their means are over the cations. The mean bond length averages each kind of bond's median. The formation energy is from the elements' crystals and molecules, whose runs had their own cutoff and k-meshes, with no correction. The electrons' responses are plain r²SCAN's. The spectrum is of independent electrons on a finer mesh, with the empty bands raised by HSE06's shift. Tauc's line is fitted where α is 30,000 to 200,000 per cm, and no gap is given where it ends well below the cells' lowest transitions. The index is at 633 nm, from ε∞ in a finite field, with that spectrum's dispersion.", "check_against_measurements": {"summary": "Against measurements on dense films and bulk glasses of oxides and oxynitrides, this method's mean error, and its root-mean-square error in a change, were: density 1% low and 5% (45 cases); Young's modulus 18% low and 21% (29 cases); index 1% high and 3% (34 cases); dielectric constant κ 3% low and 37% (76 cases); Tauc gap 13% low and 23% (31 cases, and 1 with no value). Over amorphous materials of all sorts, they were 1% high and 2% for 50 bond lengths, and 1% high and 13% for 53 coordination numbers. No formation energy or thermal conductivity was compared.", "properties": {"density": {"bar": "met", "least_change_taken_as_resolved": "12%"}, "Young's modulus": {"bar": "missed, with an error in a change of 21% (23% among films), against a bar of 11% and 64% for predicting no change", "least_change_taken_as_resolved": "26%"}, "refractive index": {"bar": "missed, with an error in a change of 4.1% among films, against a bar of 3.5% and 19% for predicting no change", "least_change_taken_as_resolved": "7%"}, "dielectric constant κ": {"bar": "missed, with an error in a change of 37% (45% among films), against a bar of 15% and 90% for predicting no change", "least_change_taken_as_resolved": "57%"}, "Tauc gap": {"bar": "missed, with an error in a change of 23%, against a bar of 9% and 39% for predicting no change", "least_change_taken_as_resolved": "26%"}, "mean bond length": {"bar": "missed, with an error in a change of 2.7% among films, against a bar of 2% and 22% for predicting no change", "least_change_taken_as_resolved": "4%"}, "mean coordination number": {"bar": "missed, with an error in a change of 13% (15% among films), against a bar of 10% and 69% for predicting no change", "least_change_taken_as_resolved": "17%"}}}, "known_limit": "In the comparison with measurements, five of nine films with much La or Zr had a calculated κ of 1.6 to 1.8 times the measured one, though two of LaLuO₃ had a third too little. So a rise in κ that comes from adding either may not be real.", "density_g_per_cm3": {"mean": 5.799, "standard_error": 0.04, "cells": 6}, "youngs_modulus_gpa": {"mean": 122.397, "standard_error": 4.837, "cells": 6}, "refractive_index": {"mean": 2.138, "standard_error": 0.011, "cells": 4}, "static_dielectric_constant": {"mean": 23.551, "standard_error": 0.774, "cells": 4}, "tauc_gap_ev": {"mean": 5.181, "standard_error": 0.022, "cells": 4}, "mean_coordination": {"mean": 6.676, "standard_error": 0.036, "cells": 6}, "mean_bond_length_angstrom": {"mean": 2.269, "standard_error": 0.005, "cells": 6}, "formation_energy_ev_per_atom": {"mean": -3.724, "standard_error": 0.006, "cells": 6}, "reuss_lower_bound_on_youngs_modulus_gpa": 114.825, "neighbours": {"La": {"O": {"number": 7.556, "median_distance_angstrom": 2.5}}, "O": {"La": {"number": 1.439, "median_distance_angstrom": 2.5}, "Zr": {"number": 2.217, "median_distance_angstrom": 2.119}}, "Zr": {"O": {"number": 6.207, "median_distance_angstrom": 2.119}}}, "spectrum": {"note": "Near and below the gap it includes the defect states that so fast a quench leaves.", "photon_energy_ev": [4.2, 4.7, 5.2, 5.7, 6.2, 6.7, 7.2, 7.7, 8.2], "epsilon_2": [0.0, 0.0, 0.038, 0.494, 1.768, 3.582, 5.161, 5.591, 5.511]}, "notes_on_the_results": {"remarks": ["1 of the 6 melts showed Bragg peaks at first, and ended amorphous only when cooled again, faster.", "HSE06's highest filled and lowest empty levels at Γ, which may be a defect's, lie 5.06, 5.01, 5.17, 5.11 eV apart in the cells. It puts the six levels on each side of the gap 1.12 eV further apart, on average, than r²SCAN does.", "Tauc's line is fitted to the cells' mean r²SCAN spectrum of independent electrons, raised by that much, where α is 30,000 to 200,000 cm⁻¹. α first reaches 10,000 cm⁻¹ at 5.35 eV and 100,000 cm⁻¹ at 5.90 eV.", "The cells' own indices are 2.117, 2.169, 2.136, 2.129, and those cells' mean density is 5.805 g/cm³."]}, "run_times": ["melt and quench on the learned potential PET-MAD-S 1.6 (with VASP's single points, to correct its pressure), 6 runs (96 to 99 atoms): 5,118 to 7,387 s each on 4 vCPUs (AMD EPYC).", "r²SCAN+rVV10 relaxation in VASP, 6 runs (96 to 99 atoms): 428 to 1,332 s each on 16 vCPUs (AMD EPYC).", "r²SCAN response to a field in VASP, 4 runs (96 to 99 atoms): 2,506 to 4,077 s each on 16 vCPUs (AMD EPYC).", "r²SCAN+rVV10 force constants in VASP, 4 runs (96 to 99 atoms): 618 to 1,264 s each on 16 vCPUs (AMD EPYC).", "r²SCAN+rVV10 elastic constants in VASP, 6 runs (96 to 99 atoms): 937 to 2,206 s each on 16 vCPUs (AMD EPYC, Intel Xeon).", "HSE06 levels in VASP, 4 runs (96 to 99 atoms): 256 to 581 s each on 16 vCPUs (AMD EPYC, Intel Xeon).", "r²SCAN optical spectrum in VASP, 4 runs (96 to 99 atoms): 1,181 to 2,890 s each on 16 vCPUs (AMD EPYC)."]}